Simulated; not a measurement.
{"formula": "MgHg2S3", "space_group": "Cmc2_1", "property": "Seebeck coefficient against doping and temperature", "of": {"carriers": "holes"}, "method": {"name": "Boltzmann equation at a constant relaxation time, on HSE06's bands with spin–orbit coupling, as our own script fitted them to its levels and r²SCAN's", "program": "The DFT code and BoltzTraP2 26.3.1", "known_error": "In our only tests with gaps over 1 eV in r²SCAN, on three oxides and TiCoSb, whose gaps reach 2.2 eV, it fell short of all 14 measured coefficients, typically by a third."}, "notes": ["BoltzTraP2 interpolated the bands from 118 k-points that symmetry leaves distinct, and misses further points near the edges by about 2 meV.", "Each mass is that of one parabolic band with as many holes and the same conductivity or Seebeck coefficient.", "The values without an axis are for grains of all orientations side by side.", "While one sign of carrier conducts, the coefficient depends on how the relaxation time changes with energy, and not on its length. The second set of values has scattering in proportion to the density of states, which in doped crystals missed measurements by more, nearly always falling short, and sometimes had the wrong sign.", "Doping only moves the Fermi level in the static crystal's bands, which is crude at 10²¹ per cm³. Phonon drag and polarons are left out, and whether the crystal can be so doped or so heated isn't calculated.", "The remaining notes are on the crystal's structure and ground state.", "Without spin–orbit coupling, a narrow gap in r²SCAN+rVV10 of a compound of Sb, Te, Hg or Tl can be too wide as well as too narrow."], "caution": "Some of these results are doubtful; see the notes after them.", "structure": {"cell": {"a": 12.297, "b": 7.113, "c": 6.719}, "sites": [["Mg", "4a", 0, 0.1656, 0], ["Hg", "8b", 0.1652, 0.3282, 0.4989], ["S", "4a", 0, 0.1514, 0.3625], ["S", "8b", 0.1608, 0.3306, 0.8799]], "relaxed_in": "r²SCAN+rVV10", "starting_structure": "a calculated one from the Alexandria database"}, "values": {"net_doping_per_cm3": [1e+18, 1e+19, 1e+20, 1e+21], "seebeck_coefficient_microvolt_per_K": {"300 K": [573, 376, 191, 69], "600 K": [680, 482, 288, 123], "900 K": [738, 540, 344, 162]}, "seebeck_coefficient_with_scattering_by_density_of_states_microvolt_per_K": {"300 K": [508, 312, 132, 37], "600 K": [608, 410, 219, 71], "900 K": [667, 470, 275, 104]}, "seebeck_coefficient_by_axis_microvolt_per_K": {"a": {"300 K": [566, 370, 186, 64], "600 K": [670, 472, 279, 113], "900 K": [725, 527, 331, 149]}, "b": {"300 K": [567, 370, 184, 67], "600 K": [672, 474, 281, 120], "900 K": [732, 533, 338, 158]}, "c": {"300 K": [590, 393, 210, 75], "600 K": [700, 502, 308, 136], "900 K": [758, 559, 363, 178]}}, "conductivity_over_relaxation_time_1e18_per_ohm_m_s": {"300 K": [0.023, 0.23, 2.3, 21], "600 K": [0.022, 0.22, 2.1, 20], "900 K": [0.02, 0.2, 2.0, 18]}, "conductivity_over_relaxation_time_by_axis_1e18_per_ohm_m_s": {"a": {"300 K": [0.025, 0.25, 2.4, 20], "600 K": [0.022, 0.21, 2.1, 18], "900 K": [0.019, 0.19, 1.8, 16]}, "b": {"300 K": [0.028, 0.27, 2.7, 22], "600 K": [0.024, 0.24, 2.3, 21], "900 K": [0.021, 0.21, 2.1, 19]}, "c": {"300 K": [0.018, 0.18, 1.8, 21], "600 K": [0.019, 0.19, 1.9, 20], "900 K": [0.019, 0.19, 1.9, 19]}}, "fermi_level_below_the_valence_band_top_eV": {"300 K": [-0.1, -0.04, 0.03, 0.17], "600 K": [-0.27, -0.15, -0.03, 0.15], "900 K": [-0.46, -0.29, -0.1, 0.12]}, "conductivity_mass_in_electron_masses": {"300 K": [1.2, 1.2, 1.2, 1.4], "600 K": [1.3, 1.3, 1.3, 1.4], "900 K": [1.4, 1.4, 1.4, 1.5]}, "seebeck_mass_in_electron_masses": {"300 K": [1.8, 1.9, 1.9, 2.4], "600 K": [2.1, 2.1, 2.2, 2.3], "900 K": [2.2, 2.2, 2.2, 2.3]}, "highest_power_factor_over_relaxation_time_1e10_W_per_m_K2_s": {"300 K": 10, "600 K": 30, "900 K": 48}, "doping_at_that_power_factor_per_cm3": {"300 K": 5e+20, "600 K": 9e+20, "900 K": 1e+21}, "seebeck_coefficient_at_that_power_factor_microvolt_per_K": {"300 K": 97, "600 K": 133, "900 K": 162}, "with_a_coefficient_of_at_least_100_microvolt_per_K": {"highest_power_factor_over_relaxation_time_1e10_W_per_m_K2_s": {"300 K": 10}, "doping_at_that_power_factor_per_cm3": {"300 K": 5e+20}, "seebeck_coefficient_at_that_power_factor_microvolt_per_K": {"300 K": 100}}, "gap_of_these_bands_eV": 1.74}, "ground_state": {"method": "r²SCAN+rVV10", "program": "dft", "energy_above_hull_meV_per_atom": 53, "magnetic_order": "none"}, "notes_on_the_results": {"notes": ["The bands are r²SCAN's, corrected by a fit to HSE06's own levels at 38 k-points. Near the edges the fit misses a point that is left out of it by about 4 meV, on average.", "The bands have a gap of 1.74 eV, against a gap of 1.15 eV in r²SCAN with spin–orbit coupling.", "Within 0.3 eV of their top, the valence bands have maxima at Γ (one valley, shared by 2 bands).", "The highest power factor is sought among the dopings of 10¹⁷ to 10²¹ per cm³ that give the coefficient the carriers' own sign, and leave the Fermi level within 0.5 eV of the gap. At 900 K it is still rising at one of those limits. At 300 K its coefficient is under 100 μV/K in size, so the carriers' own conduction of heat would leave a poor thermoelectric."]}, "run_times": {"this_property": ["r²SCAN single point, 2 runs (12 atoms): 12 s (36 k-points) and 14 s (128 k-points) on 4 vCPUs (AMD EPYC).", "r²SCAN single point with band energies, 2 runs (12 atoms, 36 k-points): 11 s (bands at 4 k-points) and 29 s (bands at 57 k-points) on 4 vCPUs (AMD EPYC).", "r²SCAN+SOC single point with band energies, 5 runs (12 atoms, 36 k-points): from 15 s (bands at 8 k-points) to 50 s (bands at 58 k-points) on 16 vCPUs (Intel Xeon), summing to 2.7 min.", "Gaussian-process model of a hybrid's correction to the bands, 3 runs: 1 to 2 s each on 4 vCPUs (AMD EPYC), summing to 4 s.", "HSE06+SOC single point with band energies, 3 runs (12 atoms, 3×3×3 k-mesh, light settings): from 2.8 min (bands at 9 k-points) to 3.5 min (bands at 12 k-points) on 32 vCPUs (Intel Xeon), summing to 9.7 min.", "BoltzTraP2, band interpolation and Boltzmann transport (12 atoms, 14 bands, 118 irreducible k-points): 6 s on 4 vCPUs (AMD EPYC).", "BoltzTraP2, band interpolation and search for valleys (12 atoms, 14 bands, 118 irreducible k-points): 5 s on 4 vCPUs (AMD EPYC).", "Together these used 6.0 vCPU-hours."]}}